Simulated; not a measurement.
{"formula": "LiY(BH4)4", "space_group": "P-42m", "property": "orbital make-up of the electronic states", "method": {"name": "r²SCAN+rVV10, with Löwdin's projections of the states", "program": "our DFT code", "known_error": "In our tests on 61 crystals, our DFT code and VASP agreed within 0.05 eV on a centre and 1 point on a share nine times in ten, but another choice of orbitals often changes a share by 10 to 60% of itself, and typically moves a centre by 0.1 eV, or by 0.3 for an early metal's d and 0.7 for a metal's p."}, "notes": ["Our DFT code projects the states on free atoms' orbitals, made orthogonal by Löwdin's method, and our own script averages over energy, so counts and shares are approximate.", "A shell's centre is the mean energy of the middle 80% of its filled states, over all its element's atoms, and its marks are the means around their 10% and 90% points. Its count includes its share of the bonds, so a formally empty shell has one too.", "Energies are from the valence-band top, and states are counted down to −12 eV, or −17 for Y 4d and B 2p. A shell may have gaps between its marks, so its centre is a mean and needn't be a level. Weight in a distant band can pull a mark far out, and the centre too.", "The shares of the highest filled and the lowest empty state are means over any states that are degenerate with them. Those within 0.3 eV can differ, since a flatter band nearby can outweigh that state.", "The rest of the states lies in shells that aren't named, such as most elements' outer s, or in no orbital, as between the atoms. Most metals' empty p shells aren't projected on, so their neighbours' counts and shares take in part of that weight.", "The d shell of Y is wide enough to take in part of the neighbours' states, so its weight in the filled states can be too high.", "The remaining notes are on the crystal's structure and ground state.", "The gap in r²SCAN+rVV10 is typically 20 to 30% too narrow, by our tests."], "structure": {"cell": {"a": 6.128, "c": 5.538}, "sites": [["Li", "1a", 0, 0, 0], ["Y", "1d", 0.5, 0.5, 0], ["B", "4n", 0.2517, 0.2517, 0.2197], ["H", "4n", 0.131, 0.131, 0.3258], ["H", "4n", 0.2344, 0.2344, 0.9974], ["H", "8o", 0.2131, 0.4442, 0.2664]], "relaxed_in": "r²SCAN+rVV10", "starting_structure": "a calculated one from the Materials Project"}, "values": {"filled_shells": {"Y 4d": {"electrons_per_atom": 1.6, "centre_eV": -2.16, "lower_mark_eV": -6.3, "upper_mark_eV": -0.8}, "B 2p": {"electrons_per_atom": 2.7, "centre_eV": -1.13, "lower_mark_eV": -2.0, "upper_mark_eV": -0.4}, "H 1s": {"electrons_per_atom": 1.0, "centre_eV": -2.29, "lower_mark_eV": -6.5, "upper_mark_eV": -0.4}}, "shares_within_0.3_eV_of_the_valence_band_top_percent": {"H 1s": 52, "B 2p": 47, "the rest": 1}, "shares_within_0.3_eV_of_the_conduction_band_bottom_percent": {"Y 4d": 68, "B 2p": 10, "H 1s": 9, "the rest": 14}, "shares_of_the_highest_filled_state_percent": {"H 1s": 51, "B 2p": 48, "the rest": 1}, "shares_of_the_lowest_empty_state_percent": {"Y 4d": 65, "B 2p": 11, "H 1s": 10, "the rest": 14}}, "ground_state": {"method": "r²SCAN+rVV10", "program": "our DFT code", "energy_above_hull_meV_per_atom": 15, "magnetic_order": "none"}, "notes_on_the_results": {"notes": ["The remaining notes are on the crystal's structure and ground state.", "The crystal's relaxation began in space group P-42c with 44 atoms in the primitive cell, and ended within 0.03 Å of the higher symmetry of space group P-42m."]}, "run_times": {"this_property": ["Our DFT code, r²SCAN+rVV10 single point with density of states (22 atoms, 80 k-points, 810-point k-mesh for the density of states): 15 s on 16 vCPUs (AMD EPYC)."]}}